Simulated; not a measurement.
{"material": "amorphous Ge₃₈Se₄₀Te₂₂", "nominal_atomic_percent": {"Ge": 38.0, "Se": 40.0, "Te": 22.0}, "how_its_cells_were_made": "A learned potential (a NEP) cooled 6 melts of about 100 atoms (starting temperature 1200 K) at 0.7 K/ps, under 0.3 GPa, and another, PET-MAD, annealed them. VASP, in r²SCAN+rVV10 without spin, then relaxed each glass's atoms and volume at 0 K. The melts were cooled under a load, which was chosen to bring six trial glasses near their measured densities. So fast a quench leaves more disorder than a real glass has, and the composition may really crystallise or unmix.", "cell": "Number 6 of 6. One cell's values scatter about the glass's.", "atoms_in_the_cell": {"Ge": 38, "Se": 40, "Te": 22}, "structure": {"method": "A learned potential's quench, last relaxed in r²SCAN+rVV10 by our DFT code.", "cubic_cell_side_angstrom": 14.537, "positions_angstrom": {"Ge": [[13.43, 10.83, 4.16], [13.86, 2.1, 9.7], [11.06, 1.9, 2.77], [9.56, 4.48, 5.4], [9.06, 5.93, 13.64], [8.57, 2.19, 2.76], [1.93, 2.64, 6.81], [14.21, 6.43, 12.52], [10.95, 12.52, 6.21], [6.73, 11.16, 7.79], [14.24, 14.31, 5.19], [5.24, 10.54, 0.71], [4.37, 8.46, 7.53], [8.38, 2.01, 11.35], [2.76, 0.92, 9.88], [2.21, 2.79, 0.7], [7.25, 0.18, 1.97], [7.01, 6.16, 7.31], [4.8, 7.48, 5.28], [1.0, 2.77, 3.55], [8.22, 12.78, 0.52], [10.83, 9.68, 13.44], [6.03, 3.2, 14.24], [8.76, 13.81, 8.8], [9.85, 4.87, 9.21], [2.91, 11.89, 10.79], [12.08, 7.59, 9.96], [1.98, 12.26, 7.62], [3.49, 8.96, 12.55], [5.2, 4.7, 2.74], [14.04, 8.38, 6.62], [2.32, 8.5, 9.16], [2.63, 12.34, 13.19], [9.49, 12.82, 12.64], [1.61, 1.52, 13.21], [7.55, 13.02, 5.19], [3.28, 8.13, 2.43], [11.44, 1.46, 9.94]], "Se": [[0.46, 10.46, 5.96], [3.87, 13.43, 9.17], [14.05, 12.96, 3.27], [2.74, 1.44, 2.6], [1.0, 6.99, 7.74], [7.59, 4.35, 8.75], [5.31, 8.49, 13.97], [6.8, 13.86, 7.35], [10.63, 3.52, 11.07], [5.1, 5.23, 6.26], [12.92, 13.61, 7.05], [7.6, 10.7, 5.48], [3.65, 1.12, 12.08], [7.4, 10.71, 1.6], [7.9, 2.8, 5.03], [4.87, 12.54, 14.0], [2.51, 7.55, 4.58], [0.54, 0.05, 9.77], [6.63, 3.66, 12.02], [9.76, 7.05, 10.23], [0.2, 3.77, 1.55], [9.89, 1.27, 8.14], [6.61, 8.19, 8.54], [11.15, 4.42, 7.28], [2.03, 4.28, 5.09], [11.22, 10.52, 5.01], [10.0, 11.85, 8.3], [10.31, 12.56, 1.81], [1.75, 10.18, 13.64], [4.61, 10.26, 10.87], [13.55, 1.93, 4.53], [9.19, 10.33, 11.95], [12.03, 8.78, 7.91], [8.62, 6.67, 5.63], [9.68, 14.03, 4.85], [14.39, 3.29, 7.73], [13.48, 5.74, 10.25], [5.86, 13.93, 3.83], [5.48, 1.04, 0.5], [3.58, 10.49, 2.4]], "Te": [[7.66, 4.38, 1.41], [13.0, 8.99, 12.01], [5.81, 7.3, 2.66], [11.67, 2.17, 0.07], [10.24, 7.84, 0.69], [0.63, 13.78, 13.97], [7.42, 13.5, 10.99], [4.19, 10.97, 6.62], [3.8, 2.92, 8.56], [11.84, 14.01, 11.41], [3.9, 4.78, 0.13], [1.62, 7.04, 0.8], [2.22, 0.18, 5.84], [11.98, 11.75, 0.05], [11.51, 5.32, 14.42], [14.19, 8.93, 2.49], [11.13, 4.57, 3.38], [9.15, 1.3, 13.9], [13.21, 7.2, 4.41], [14.5, 3.19, 12.05], [2.45, 6.88, 11.4], [0.79, 10.82, 9.7]]}}, "density": {"method": "The volume that VASP's r²SCAN+rVV10 gave after the learned potential's quench.", "known_error": "It was about 4% under the measured density in 32 chalcogenide glasses and films.", "g_per_cm3": 4.72}, "thermal_conductivity": {"method": "Calculated by the harmonic theory of Allen and Feldman, in r²SCAN+rVV10 without spin, by our plane-wave PAW DFT code. That relaxed the cell's atoms again at its volume, to 0.003 eV/Å, and found its force constants by perturbation theory, at 300 eV and Γ. They were interpolated to 4×4×4 wavevectors, with the long-ranged forces of the Born charges. A mode's diffusivity sums its couplings to the others by the heat flux, and we gave that sum's delta function a Gaussian's standard deviation of 0.36 meV, which is four spacings of the lower half of the modes. The modes have Bose–Einstein statistics, and the structure is frozen at every temperature. Anharmonicity, the long free paths of sound waves, any electrons' heat and a film's interfaces are left out.", "known_error": "It usually reads low, and it failed its check on changes. For about 35 chalcogenide glasses and films at room temperature, it gave a median of about 0.75 of the measured value, and 0.6 to 1.15 for eight in ten. Most bulk selenides read about 0.7, as did Ge₂Sb₂Te₅, the best-measured film, while one laboratory's films and two Te-rich glasses mostly read high. It followed the changes among bulk Ge–Ga–Se glasses, but among like tellurides it did worse than assuming none. Other temperatures are unchecked, and many such glasses soften or crystallise below 600 K.", "at_300_k_w_per_m_k": 0.155, "along_x_y_and_z_at_300_k_w_per_m_k": [0.132, 0.154, 0.178], "by_temperature_w_per_m_k": {"100 K": 0.139, "150 K": 0.148, "200 K": 0.152, "250 K": 0.153, "300 K": 0.155, "400 K": 0.156, "500 K": 0.156, "600 K": 0.156}}, "dielectric_response": {"method": "Perturbation theory in r²SCAN+rVV10 by our DFT code, on one shifted k-point, with the ions' part from the harmonic modes at Γ. One soft mode can dominate that part in a cell.", "known_error": "These weren't checked against measurements, and defect levels in a quenched cell's gap can inflate them. In 99 chalcogenide cells the electronic constant was a median 6% above that of a method in VASP, and the static one 9%. In this cell, the program warned that the k-points may be too few for this response.", "electronic_dielectric_constant": 11.1, "static_dielectric_constant": 20.5, "mean_born_charges_e": {"Ge": 2.26, "Se": -1.54, "Te": -1.1}}, "run_times": ["r²SCAN+rVV10 relaxation, perturbation theory with a field and Allen–Feldman sums in our DFT code (100 atoms): 1,081 s on 16 vCPUs (AMD EPYC)."]}